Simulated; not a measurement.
{"formula": "Sr3HfV2O9", "space_group": "C2", "property": "magnetic ordering temperature, exchange couplings and magnons", "method": {"name": "r²SCAN+U (U = 1 eV on V) fit to collinear orders' energies, with a classical Monte Carlo", "program": "The DFT code and UppASD 6.0.2", "known_error": "On oxides and fluorides with a U it was mostly too low, and came within a quarter of the measured ordering temperature for 7 of 9 in our first test but only 1 of 11 in a second, where it gave 0.1 to 2 times the measured one, and it was far too high for a ferromagnetic iodide."}, "notes": ["These values belong to the calculated collinear order, which may well not be the real one, and another order would have others.", "The couplings are from the energies of collinear orders, with the relaxed crystal held. 20 runs were made, in cells of up to 60 atoms. The k-meshes have 24 to 48 points.", "The Curie–Weiss temperature is much rougher than an ordering temperature, and can have the wrong sign where couplings compete.", "A coupling's neighbours are the number of such pairs that an atom of its first site has, on average.", "With the same couplings, quantum spins S would have mean-field and Curie–Weiss temperatures (S + 1)/S times as large as these classical ones.", "With a U the couplings and magnons may still be too strong. Classical spins order too low, which can hide that in the temperature.", "The values leave out spin–orbit coupling.", "The remaining notes are on the crystal's structure and ground state.", "r²SCAN+U can choose the wrong magnetic order, or give one to a crystal that really has none.", "A U can give moments to a compound with one d electron that really has none, as it does the metal SrVO₃, and VO₂, whose ions really pair.", "With a U, an order of the d orbitals can distort a crystal far more than it really does."], "caution": "Some of these results are doubtful; see the notes after them.", "structure": {"cell": {"a": 9.714, "b": 5.549, "c": 6.838, "beta": 90.98}, "sites": [["Sr", "2a", 0, 0, 0], ["Sr", "4c", 0.1658, 0.5008, 0.3278], ["Hf", "2b", 0, 0.0014, 0.5], ["V", "4c", 0.1664, 0.5032, 0.8401], ["O", "2a", 0, 0.4882, 0], ["O", "4c", 0.0863, 0.7483, 0.6791], ["O", "4c", 0.0892, 0.2658, 0.6732], ["O", "4c", 0.1697, 0.0034, 0.3262], ["O", "4c", 0.2499, 0.718, 0.0044]], "relaxed_in": "r²SCAN+U (U = 1 eV on V)", "starting_structure": "a calculated one from the Alexandria database"}, "values": {"neel_temperature_K": null, "mean_field_temperature_K": null, "curie_weiss_temperature_K": 29, "model_keeps_the_order": null, "magnon_bandwidth_meV": null, "mean_spins_with_what_they_induce_μB": {"V": 1.0}, "chief_couplings": [{"pair": "V–V", "distance_Å": 3.87, "neighbours": 2, "spins": "parallel", "J_meV": 5.46}, {"pair": "V–V", "distance_Å": 3.93, "neighbours": 1, "spins": "opposed", "J_meV": 7.73}, {"pair": "V–V", "distance_Å": 5.59, "neighbours": 2, "spins": "opposed", "J_meV": -6.43}, {"pair": "V–V", "distance_Å": 5.68, "neighbours": 2, "spins": "parallel", "J_meV": 0.85}]}, "ground_state": {"method": "r²SCAN+U", "program": "dft", "energy_above_hull_meV_per_atom": 19, "magnetic_order": "antiferromagnetic"}, "notes_on_the_results": {"notes": ["They are fitted to E = −Σ J e·e over pairs of unit vectors, so a positive J favours parallel spins. There are 7 couplings, out to 5.7 Å, which take in those of longer bonds. Of the couplings, 3 are too small to tell from none, and taken as none. The fit misses the energies by 0.44 meV per spin, where those energies span 26 meV per spin. So large a misfit could hide weak couplings that matter, so the results are rough.", "All of one atom's couplings add up to: V +17.8 meV. In such a sum each counts as positive where it favours this order. In the model, parallel spins lie 5.1 meV per spin above this order, with the structure held.", "Cooled in UppASD, the model ends in a spiral or canted state, 0.43 meV per spin below this order. That gain is 4.6% of the cooled state's energy. In that state the V–V pairs at 3.87 Å that are parallel in this order have a mean cosine of +0.71, and the V–V pairs at 3.93 Å that are opposed in this order have a mean cosine of −0.17. The gain is under twice what the fit misses its own energies by, so it doesn't show which state is really lower.", "In a classical Monte Carlo (UppASD) the cooled state orders at 30 K, against 72 K in mean field. Since that state isn't the collinear order that was calculated, neither of its temperatures is given as a value.", "The remaining notes are on the crystal's structure and ground state.", "The crystal's relaxation began in space group P-3m1 with 15 atoms in the primitive cell, and didn't keep that symmetry."]}, "run_times": {"this_property": ["r²SCAN+U single point, 20 runs (spin-polarised): from 31 s (30 atoms, 48 k-points) to 2.2 min (60 atoms, 32 k-points) on 16 vCPUs (AMD EPYC), summing to 27 min.", "UppASD, classical Heisenberg Monte Carlo temperature scan with the model's ground state (4 spins and 14 couplings per cell, supercells of some thousands of spins): 33 s on 16 vCPUs (Intel Xeon).", "Together these used 7.3 vCPU-hours."]}}